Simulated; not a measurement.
{"formula": "CaV2(P2O7)2", "space_group": "P-1", "property": "relaxed structure and formation energy", "method": {"name": "r²SCAN+U (U = 1 eV on V)", "program": "dft", "known_error": "On oxides and halides with a U in our tests, it missed measured formation enthalpies by 0.03 eV per atom and volumes by 1% on average. Its competing phases and elements may have used one too. Put on one zero, their energies agreed within 0.13 meV per atom in nine of ten, but about one magnetic run in fifty ended in another state."}, "notes": ["A learned potential took the relaxation's first steps, and DFT finished it. No distortion of lower symmetry was looked for, except any that an order of spins or orbitals brings, so the crystal may be unstable against one.", "The hull is built from a list of measured and predicted phases of these elements, in the same method. Most of those were relaxed by a learned potential and then loosely by DFT, which in a few left the potential's cell as it was.", "The energies of the metals with a U, and of O₂, F₂ and Cl₂, each have a shift that is fitted to measured formation enthalpies.", "A label such as V1 counts that element's sites, in the structure's order.", "The formation energy is relative to fcc Ca, V's fitted energy, black P (measured enthalpies usually start from red P or else from white P, which lies higher) and O₂'s fitted energy.", "Our list of phases has no other structure of this formula, so none was compared.", "In our tests on oxides, the gap in r²SCAN with a U missed measured ones by 0.5 eV on average, and was about as often too wide as too narrow.", "r²SCAN+U can choose the wrong magnetic order, or give one to a crystal that really has none."], "caution": "Some of these results are doubtful; see the notes after them.", "values": {"formation_energy_eV_per_atom": -2.69, "energy_above_hull_meV_per_atom": 0, "band_gap_eV": 1.48, "gap_is_direct": true, "least_direct_gap_eV": 1.48, "density_g_per_cm3": 3.21, "volume_Å3_per_atom": 12.06, "magnetic_order": "ferromagnetic", "kind_of_order_is_decided_in_this_method": false, "net_moment_μB_per_formula_unit": 4.0, "dimensions_of_bonding": 3, "is_polar": false, "nearest_neighbours_Å": {"P–O": 1.49, "V–O": 1.94, "Ca–O": 2.39}, "neighbours": {"Ca": "6 O (2 at 2.39, 2 at 2.43 and 2 at 2.60 Å)", "V1 and V2": "6 O at 1.94 to 2.15 Å [VO₆ octahedron, uneven bonds, angles 82 to 98°]", "P1 and P2": "4 O at 1.49 to 1.60 Å", "O1, O5 and O6": "1 P at 1.49 to 1.51 Å and 1 V at 1.94 Å (P–O–V 135 to 158°)", "O2, O3 and O7": "1 P at 1.53 to 1.55 Å, 1 V at 2.01 to 2.15 Å (P–O–V 121 to 125°) and 1 Ca at 2.39 to 2.60 Å", "O4": "2 P at 1.58 and 1.60 Å (137° apart)"}, "shortest_distances_of_other_pairs_Å": {"Ca–V": 3.64}, "lowest_mixture_of_other_formulas": [{"formula": "Ca2V(PO4)(P2O7)", "space_group": "P2_1/c", "share_of_atoms": 0.405, "formation_energy_eV_per_atom": -2.915, "structure_is_from": "the Materials Project"}, {"formula": "VP3O9", "space_group": "Cc", "share_of_atoms": 0.309, "formation_energy_eV_per_atom": -2.471, "structure_is_from": "the Materials Project"}, {"formula": "VPO4", "space_group": "Cmcm", "share_of_atoms": 0.286, "formation_energy_eV_per_atom": -2.574, "structure_is_from": "the Materials Project"}], "energy_above_that_mixture_meV_per_atom": -10}, "structure": {"cell": {"a": 4.793, "b": 7.057, "c": 7.834, "alpha": 89.27, "beta": 87.98, "gamma": 72.95}, "sites": [["Ca", "1a", 0, 0, 0], ["V", "1b", 0, 0, 0.5], ["V", "1e", 0.5, 0.5, 0], ["P", "2i", 0.0318, 0.3848, 0.2478], ["P", "2i", 0.3855, 0.2145, 0.7142], ["O", "2i", 0.0828, 0.2138, 0.3686], ["O", "2i", 0.1106, 0.661, 0.9147], ["O", "2i", 0.1808, 0.0836, 0.7243], ["O", "2i", 0.1973, 0.4336, 0.662], ["O", "2i", 0.307, 0.4416, 0.2074], ["O", "2i", 0.3859, 0.8365, 0.4265], ["O", "2i", 0.5047, 0.2255, 0.8929]], "relaxed_in": "r²SCAN+U (U = 1 eV on V)", "before_relaxation": {"source": "a guess, made by putting other elements into another crystal's structure, and relaxing or resizing it with learned potentials", "space_group": "P-1", "cell": {"a": 4.824, "b": 7.05, "c": 7.903, "alpha": 89.31, "beta": 87.17, "gamma": 73.65}, "sites": [["Ca", "1a", 0, 0, 0], ["V", "1b", 0, 0, 0.5], ["V", "1e", 0.5, 0.5, 0], ["P", "2i", 0.013, 0.3868, 0.2498], ["P", "2i", 0.3851, 0.2136, 0.715], ["O", "2i", 0.0695, 0.2188, 0.371], ["O", "2i", 0.1355, 0.6652, 0.9051], ["O", "2i", 0.1745, 0.0871, 0.7242], ["O", "2i", 0.2136, 0.4322, 0.6603], ["O", "2i", 0.2802, 0.4468, 0.1992], ["O", "2i", 0.3851, 0.8436, 0.4237], ["O", "2i", 0.4951, 0.2268, 0.8921]]}}, "notes_on_the_results": {"notes": ["The lowest orders that were compared lie within 1 meV per magnetic atom of each other, so in this method the crystal would order only below about 10 K, if at all, unless other pairs of spins couple more strongly.", "Through its 6 O, Ca shares edges with 2 V, and corners with 2 V and 6 P. Through its 6 O, V1 shares corners with 2 Ca and 6 P. Through its 6 O, V2 shares edges with 2 Ca, and corners with 6 P. Through its 4 O, P1 shares corners with 1 Ca, 3 V and 1 P (P–O–P 137°). Through its 4 O, P2 shares corners with 2 Ca, 3 V and 1 P (P–O–P 137°).", "The magnetic order is undecided, since the lowest states are too close to rank with confidence.", "The gap depends on the order: in r²SCAN+U and on the same k-points, another state, with opposed spins and no net moment, has a gap that is 0.08 eV wider.", "Occupations of the d shells' natural orbitals, out of 1 for each spin, with U = 1 eV on V: V1, majority 0.99 × 2, 0.25, 0.18, 0.14 and minority 0.21, 0.17, 0.10, 0.07, 0.06; V2, majority 0.99 × 2, 0.26, 0.19, 0.14 and minority 0.21, 0.17, 0.10, 0.07, 0.04.", "The electrons with a U may settle in several states, and this is the lowest that a search found in this cell.", "The band gap is direct, at the zone-boundary point k = (0.5, 0.5, 0). Both edges of the gap belong to the majority spin. Here k is in the reciprocal axes of the conventional cell."]}, "run_times": {"relaxation_and_ground_state": ["The learned potential PET-OMat, first guess at the structure, which DFT may not use (21 atoms): 11 s on 4 vCPUs (AMD EPYC).", "r²SCAN+U single point, 28 runs (spin-polarised): from 8 s (21 atoms, 32 k-points, light settings) to 94 s (42 atoms, 96 k-points) on 16 vCPUs (AMD EPYC), summing to 9.7 min.", "r²SCAN+U single point, 3 runs (21 atoms, light settings): from 15 s (32 k-points) to 22 s (24 k-points, spin-polarised) on 4 vCPUs (AMD EPYC), summing to 54 s.", "r²SCAN+U search for the lowest filling of the orbitals, 2 runs (21 atoms, 12 k-points, spin-polarised, light settings): 15 to 33 s each on 4 vCPUs (AMD EPYC).", "r²SCAN+U relaxation (21 atoms, 48 k-points, spin-polarised, 7 steps): 22 s on 16 vCPUs (AMD EPYC).", "r²SCAN+U single point with band energies, 2 runs (21 atoms, 192 k-points, spin-polarised): 43 s (bands at 155 k-points) and 44 s (bands at 46 k-points) on 16 vCPUs (AMD EPYC).", "Together these used 3.2 vCPU-hours."]}}